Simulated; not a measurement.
{"material": "amorphous SiO₂/largely crystalline HfO₂ with an oxide layer of Rb", "family": "dipole layers between amorphous silica and largely crystalline hafnia", "design": {"dopant": "Rb", "codopant": null, "share": 50}, "added_cations_1e14_per_cm2": {"Rb": 7.26}, "method": "Learned potentials made this structure. NEP89 quenched the two films, and PET-MAD relaxed them, and then, with every mass set to 25 u, melted the middle of the stack at 5000 K, held it at 3200 K for 4.5 ps, cooled it to 1400 K in 9 ps and then to 100 K, and relaxed it. r²SCAN at 500 eV (PAW, Γ point, dipole correction) then relaxed it for up to 12 steps, towards 0.12 eV/Å. Atoms tagged 0 stayed where the potentials put them, and those tagged 2 moved as one body. The undoped stacks' and crystalline oxides' values were calculated beforehand in the DFT code, with the same PAW files. A threshold shift is the vacuum step of a blank, which is the same stack with a layer of HfO₂, less this stack's.", "check_against_measurements": "This method missed its check: for six elements, differences between mean shifts were 0.32 V off, where 0.25 was allowed and predicting no change gives 0.44. That supports a large change's direction, and not its size. The other quantities are unchecked. No measured shift was compared for Rb.", "limits": "There is no silicon channel, gate metal or fixed charge, and the layer was put at the interface by hand. The potentials have no explicit long-range electrostatics. PET-MAD's energies favour large dipoles more than r²SCAN's do, so it probably exaggerates differences between layers. The slab's free faces can set its gap. The melt's height is fixed by an assumed volume for each oxide, which the added thickness mostly repeats.", "note": "This is one small glass. Its step scatters from glass to glass by 0.6 to 1.2 V, depending on the layer, so only the mean of many is a prediction. A state's shares are as the DFT code divides it among the atoms, and another division would give other shares.", "zero_of_the_shifts": "The blank only adds HfO₂ to HfO₂, which should shift nothing, yet its vacuum step lies 0.26 ± 0.05 V from that of the stack with no layer, for an unknown cause. So the zero of these shifts is unsure by about that much, and those from the blank were mostly more negative than the measured ones.", "threshold_shift_of_all_cells_V": {"mean": -2.166, "standard_error": 0.126, "cells": 112, "mean_from_the_stack_with_no_layer": -1.906}, "r2SCAN": {"vacuum_step_hafnia_less_silica_eV": -0.89, "slab_gap_eV": 4.02, "highest_filled_state_shares": {"O": 0.93, "Si": 0.04, "Hf": 0.02, "Rb": 0.01}, "lowest_empty_state_shares": {"O": 0.52, "Si": 0.07, "Hf": 0.16, "Rb": 0.25}, "threshold_shift_V": -0.703, "largest_force_left_eV_per_angstrom": 0.113, "dopants": {"Rb": {"effective_coordination_number": 4.87, "oxygen_bond_angstrom": 2.911, "share_of_its_oxygens_on_Si": 0.57, "share_of_its_oxygens_on_Hf": 0.5}}, "Si_O_Si_bridges": 45, "oxygens_on_one_Si": 6, "O_O_bonds": 0}, "structure_from_the_learned_potentials": {"cell_angstrom": [10.5, 10.5, 29.0], "elements": "O O O Si O Si O Si O O O Si Si O Si O Si O O Si O O O Si Si O O O Si Si O Si O Si O Si O Si O Si O O Si O Si O O O O Si O O O O O O O O O O Si O Si O Si O O O O O Si O O O O O Hf O Hf Hf Hf Hf O O O O Hf O O Hf O O Hf O O Hf O O Hf O O O Hf O O O O Hf O Hf Hf O O O Hf O Hf O Hf O Hf O O Hf O O O O O O O O O O Hf Hf O Hf O Hf O O Hf O O Rb Rb Rb O Rb Rb O O Rb Rb Rb", "tags": "000101100101110000010110110111000110101010011011010010101100001101010001111121112211212122222212221121112121221222111212111222212112112122122112111111111111", "positions_angstrom": [[5.747, 2.725, 7.444], [1.735, 3.892, 5.475], [0.318, 4.396, 7.622], [6.258, 3.063, 8.949], [6.294, 5.914, 7.304], [3.728, 4.577, 10.19], [2.618, 4.675, 9.02], [0.259, 4.372, 5.994], [9.318, 0.576, 5.214], [10.255, 3.405, 15.051], [5.131, 6.697, 5.208], [9.821, 8.915, 11.146], [1.037, 5.013, 8.966], [0.676, 2.283, 11.851], [8.843, 1.992, 5.874], [10.344, 5.91, 5.591], [7.461, 5.685, 8.406], [9.013, 8.357, 5.854], [1.593, 8.544, 7.578], [6.731, 9.089, 10.746], [6.5, 4.325, 5.253], [5.74, 9.097, 9.433], [10.086, 10.354, 11.996], [5.953, 2.95, 5.855], [1.489, 8.143, 9.129], [1.767, 5.158, 15.592], [3.918, 0.04, 8.44], [0.445, 4.39, 10.371], [0.412, 4.794, 14.699], [4.273, 8.954, 8.772], [9.634, 3.344, 5.384], [9.035, 6.769, 6.056], [1.346, 0.962, 8.246], [1.23, 3.834, 11.719], [5.926, 2.263, 12.567], [6.416, 5.857, 5.675], [0.438, 9.044, 9.931], [2.049, 9.017, 6.095], [6.751, 1.882, 9.921], [10.226, 0.905, 8.277], [7.018, 6.33, 9.825], [4.352, 7.884, 7.547], [3.193, 3.701, 6.203], [0.959, 6.616, 9.124], [5.93, 6.312, 11.103], [0.735, 9.336, 5.238], [3.01, 8.454, 9.714], [4.389, 6.018, 10.529], [9.304, 1.963, 7.443], [6.894, 1.582, 11.557], [8.743, 6.346, 7.628], [9.842, 10.011, 7.55], [0.954, 4.678, 13.056], [4.4, 3.028, 5.29], [8.318, 8.948, 10.436], [3.531, 5.275, 6.684], [4.93, 3.628, 9.704], [2.852, 3.868, 11.414], [7.236, 1.981, 5.539], [2.794, 10.474, 6.202], [9.833, 9.723, 5.95], [7.792, 6.409, 5.1], [9.904, 1.345, 11.383], [8.492, 1.919, 11.937], [3.943, 6.858, 6.311], [9.813, 1.201, 9.791], [7.516, 4.09, 8.723], [10.094, 7.728, 12.098], [2.828, 7.73, 5.497], [3.059, 2.506, 7.326], [2.815, 0.906, 7.555], [6.06, 7.88, 11.617], [0.813, 10.228, 18.651], [6.042, 5.611, 19.144], [4.383, 4.466, 16.734], [2.638, 9.502, 16.265], [0.542, 5.479, 23.47], [9.337, 9.026, 16.314], [8.612, 6.996, 16.099], [0.436, 1.47, 19.617], [2.293, 8.143, 22.365], [7.541, 5.48, 23.47], [0.136, 2.486, 17.971], [9.322, 2.719, 20.246], [7.542, 6.732, 21.886], [4.364, 2.082, 18.066], [9.291, 8.143, 22.368], [8.624, 5.245, 17.066], [7.54, 4.008, 22.082], [5.788, 2.892, 22.372], [0.54, 9.258, 22.082], [9.29, 4.332, 23.897], [7.543, 0.227, 23.476], [7.539, 1.481, 21.894], [6.21, 5.362, 12.301], [0.541, 0.226, 23.476], [5.796, 9.58, 23.897], [2.291, 4.329, 23.899], [2.674, 5.272, 17.381], [2.27, 2.102, 20.142], [7.544, 9.26, 22.078], [6.046, 0.29, 19.578], [0.424, 6.57, 19.767], [9.948, 6.12, 14.769], [5.786, 1.524, 23.848], [0.499, 7.688, 18.089], [2.289, 6.772, 23.837], [2.271, 8.91, 18.002], [5.791, 6.774, 23.839], [4.04, 5.479, 23.468], [7.535, 6.785, 19.731], [4.038, 4.006, 22.079], [9.289, 9.578, 23.9], [9.293, 1.522, 23.848], [4.175, 1.106, 19.756], [6.962, 7.069, 15.279], [7.441, 1.607, 19.767], [2.288, 1.519, 23.85], [9.504, 9.145, 18.286], [5.788, 4.334, 23.894], [5.35, 3.793, 18.393], [9.129, 5.457, 19.809], [5.687, 2.799, 20.28], [2.289, 2.889, 22.374], [0.541, 6.731, 21.884], [4.041, 6.732, 21.884], [2.294, 9.577, 23.895], [7.908, 7.806, 18.073], [9.294, 6.772, 23.842], [8.883, 0.366, 19.103], [3.433, 7.079, 17.836], [0.541, 1.479, 21.892], [2.289, 7.509, 20.196], [5.799, 7.864, 20.264], [9.289, 2.891, 22.373], [4.198, 6.67, 19.77], [4.038, 1.48, 21.892], [5.794, 8.143, 22.365], [3.56, 9.862, 19.115], [4.043, 0.226, 23.475], [4.046, 9.259, 22.081], [9.379, 8.02, 20.208], [9.373, 4.005, 18.352], [0.541, 4.006, 22.082], [3.632, 4.812, 19.236], [3.675, 1.048, 11.461], [4.601, 6.848, 14.161], [0.956, 8.433, 14.288], [6.577, 10.454, 11.596], [6.687, 4.042, 14.587], [2.244, 1.839, 16.204], [7.4, 3.03, 18.253], [0.912, 5.039, 18.534], [9.013, 1.107, 15.061], [8.872, 5.46, 12.105], [5.686, 9.29, 17.168]]}, "structure_after_r2SCAN": {"cell_angstrom": [10.5, 10.5, 29.0], "elements": "O O O Si O Si O Si O O O Si Si O Si O Si O O Si O O O Si Si O O O Si Si O Si O Si O Si O Si O Si O O Si O Si O O O O Si O O O O O O O O O O Si O Si O Si O O O O O Si O O O O O Hf O Hf Hf Hf Hf O O O O Hf O O Hf O O Hf O O Hf O O Hf O O O Hf O O O O Hf O Hf Hf O O O Hf O Hf O Hf O Hf O O Hf O O O O O O O O O O Hf Hf O Hf O Hf O O Hf O O Rb Rb Rb O Rb Rb O O Rb Rb Rb", "tags": "000101100101110000010110110111000110101010011011010010101100001101010001111121112211212122222212221121112121221222111212111222212112112122122112111111111111", "positions_angstrom": [[5.747, 2.725, 7.444], [1.735, 3.892, 5.475], [0.318, 4.396, 7.622], [6.292, 3.031, 8.937], [6.294, 5.914, 7.304], [3.758, 4.503, 10.169], [2.657, 4.659, 8.994], [0.259, 4.372, 5.994], [9.318, 0.576, 5.214], [10.63, 2.662, 14.863], [5.131, 6.697, 5.208], [9.79, 8.795, 11.136], [1.075, 4.978, 8.954], [0.712, 2.079, 11.714], [8.843, 1.992, 5.874], [10.344, 5.91, 5.591], [7.461, 5.685, 8.406], [9.013, 8.357, 5.854], [1.593, 8.544, 7.578], [6.738, 8.982, 10.733], [6.5, 4.325, 5.253], [5.725, 9.059, 9.442], [9.987, 10.23, 11.991], [5.953, 2.95, 5.855], [1.494, 8.113, 9.127], [1.936, 4.586, 15.446], [3.918, 0.04, 8.44], [0.487, 4.278, 10.318], [0.581, 4.149, 14.601], [4.269, 8.947, 8.771], [9.634, 3.344, 5.384], [9.035, 6.769, 6.056], [1.346, 0.962, 8.246], [1.278, 3.613, 11.602], [5.818, 2.14, 12.396], [6.416, 5.857, 5.675], [0.434, 8.977, 9.952], [2.049, 9.017, 6.095], [6.793, 1.802, 9.836], [10.226, 0.905, 8.277], [6.987, 6.316, 9.812], [4.352, 7.884, 7.547], [3.193, 3.701, 6.203], [0.982, 6.578, 9.117], [5.931, 6.233, 11.12], [0.735, 9.336, 5.238], [3.011, 8.437, 9.71], [4.369, 5.948, 10.583], [9.304, 1.963, 7.443], [6.88, 1.49, 11.47], [8.743, 6.346, 7.628], [9.842, 10.011, 7.55], [1.029, 4.382, 12.971], [4.4, 3.028, 5.29], [8.311, 8.806, 10.384], [3.531, 5.275, 6.684], [4.979, 3.6, 9.683], [2.893, 3.667, 11.306], [7.236, 1.981, 5.539], [2.794, 10.474, 6.202], [9.833, 9.723, 5.95], [7.792, 6.409, 5.1], [9.857, 1.217, 11.37], [8.462, 1.864, 11.901], [3.943, 6.858, 6.311], [9.749, 1.094, 9.776], [7.516, 4.09, 8.723], [10.042, 7.581, 12.064], [2.828, 7.73, 5.497], [3.059, 2.506, 7.326], [2.815, 0.906, 7.555], [6.054, 7.803, 11.629], [0.985, 9.25, 18.449], [6.198, 4.561, 18.962], [4.478, 3.425, 16.551], [2.853, 8.49, 16.107], [0.69, 4.393, 23.301], [9.422, 8.121, 16.25], [8.629, 6.136, 16.064], [0.577, 0.477, 19.431], [2.441, 7.058, 22.196], [7.689, 4.394, 23.301], [0.225, 1.467, 17.76], [9.471, 1.726, 20.067], [7.691, 5.646, 21.718], [4.498, 1.038, 17.884], [9.44, 7.057, 22.199], [8.684, 4.306, 16.958], [7.688, 2.922, 21.913], [5.937, 1.806, 22.203], [0.689, 8.173, 21.914], [9.438, 3.246, 23.728], [7.691, -0.858, 23.307], [7.688, 0.396, 21.726], [6.253, 5.216, 12.245], [0.69, -0.859, 23.308], [5.944, 8.495, 23.729], [2.44, 3.244, 23.731], [2.817, 4.298, 17.222], [2.418, 1.083, 19.973], [7.692, 8.175, 21.91], [6.21, -0.723, 19.365], [0.575, 5.537, 19.604], [9.979, 5.346, 14.74], [5.934, 0.438, 23.68], [0.657, 6.697, 17.95], [2.438, 5.686, 23.669], [2.434, 7.901, 17.839], [5.939, 5.689, 23.671], [4.188, 4.394, 23.299], [7.672, 5.738, 19.57], [4.186, 2.921, 21.911], [9.438, 8.493, 23.732], [9.441, 0.436, 23.68], [4.328, 0.069, 19.589], [6.992, 6.254, 15.218], [7.593, 0.588, 19.603], [2.437, 0.434, 23.682], [9.673, 8.156, 18.21], [5.937, 3.248, 23.725], [5.477, 2.755, 18.21], [9.283, 4.427, 19.656], [5.828, 1.763, 20.097], [2.437, 1.804, 22.206], [0.689, 5.646, 21.716], [4.19, 5.646, 21.716], [2.442, 8.492, 23.726], [8.009, 6.874, 17.986], [9.442, 5.687, 23.673], [9.088, -0.651, 19.074], [3.608, 6.078, 17.687], [0.689, 0.394, 21.724], [2.44, 6.46, 20.031], [5.951, 6.806, 20.106], [9.438, 1.806, 22.205], [4.357, 5.629, 19.614], [4.186, 0.395, 21.724], [5.942, 7.058, 22.197], [3.716, 8.823, 18.972], [4.192, -0.859, 23.307], [4.194, 8.174, 21.913], [9.538, 6.967, 20.055], [9.491, 3.021, 18.186], [0.69, 2.921, 21.914], [3.783, 3.784, 19.058], [3.628, 0.828, 11.446], [4.487, 6.094, 14.278], [1.022, 7.592, 14.237], [6.644, 10.361, 11.561], [6.809, 3.513, 14.467], [2.456, 0.852, 16.032], [7.545, 1.979, 18.051], [1.044, 4.024, 18.336], [9.263, 0.401, 15.255], [8.89, 5.249, 12.106], [5.829, 8.417, 16.957]]}, "run_times": ["melt and quench of 2 cells with the learned potential PET-MAD, 64 runs (156 atoms): 2,021 to 5,232 s each on 4 vCPUs (AMD EPYC, Intel Xeon).", "r²SCAN relaxation, 121 runs (156 atoms): 140 to 1,164 s each on 16 vCPUs (AMD EPYC, Intel Xeon).", "HSE06 single point, 4 runs (156 atoms): 389 to 1,005 s each on 16 vCPUs (AMD EPYC, Intel Xeon)."]}